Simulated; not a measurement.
{"property": "XPS core-level shifts at a defect", "host": "4H-SiC", "formula": "SiC", "space_group": "P6_3mc", "defect": "O on a site of C next to a vacancy of Si", "symbol": "O_C–v_Si(-2)", "charge": -2, "series": ["Core-level shifts of O in 4H-SiC", "Core-level shifts of the host's atoms around a guest on a site of C next to a vacancy of Si in 4H-SiC"], "method": "Every value is calculated by DFT, and not measured, in the plane-wave PAW program VASP 6.6.1. The cell has 160 sites, on a lattice from r²SCAN in our DFT code, with one mean-value k-point, a cutoff of 410 eV and the PAW files C, O and Si_GW. The start is the lowest state of this charge in an earlier search of many sites, shapes and spins, in r²SCAN and HSE06. Its relaxation is in the meta-GGA r²SCAN, as a closed shell. That state's bonds, charges and core levels are used to choose at most three atoms, within 5.5 Å of the defect. On that structure, r²SCAN, the screened hybrid HSE06 and the GGA PBEsol give each one's binding energy as the difference of two total energies (ΔSCF), without and with a whole core hole. Its electron leaves the cell, the valence electrons relax, and the atoms and the other core electrons are held. The hole has no spin, and there is no spin–orbit coupling. Such an energy holds a constant of the PAW file, so only its shift is given, from a reference in the same supercell. Our own code aligns each cell with the perfect one by its far atoms' core levels, and takes out the potential of a charged defect's images, as Kumagai and Oba's point charges (Phys. Rev. B 89, 195205) in the crystal's calculated static permittivity. Bader charges are from critic2, with the smooth valence density summed in the whole density's basins, so they can differ from all-electron ones. The warm-ups start from neutral atoms' density, which in a charged cell draws a harmless warning from VASP's mixer (BRMIX).", "definitions": "A positive shift is to a higher binding energy. It's that between two peaks of one sample, with one Fermi level, in the limit of few defects. A defect that moves the Fermi level also moves all the peaks together, which isn't counted. A charged defect's own potential is counted, with no screening by free carriers or by a nearby defect of the other sign. The initial-state part is from the Kohn–Sham core level in the ground state, and the screening part is the rest, which is negative where the electrons screen the hole better than at the reference. The final state is the one that an SCF with a closed shell reached, and there are no satellites, widths or intensities. Few atoms lie beside a dilute defect, so a shift doesn't show that its peak could be seen. A small v is a vacancy.", "lab_check": "This method missed its lab check, whose mark was a mean miss of 25%. On 36 shifts of a host's atom with one or two known bonds changed, r²SCAN's mean miss was 0.63 eV, or 56% of the measured shifts' mean size (59% in HSE06 and 52% in PBEsol). Of the 34 that were measured at 0.3 eV or more, it gave 33 the right sign and 1 almost no shift, but it gave the smaller shift of Si–H in silicon the wrong sign. All are lines of O, C, Si, Ge or As, so no metal's line was checked, and none was measured at a lone defect in a bulk crystal. They are of the same bond at a surface, at an interface or in a film, where its strain, screening and charge differ. Our shift was too large in 13 of the 14 where our defect was charged (mostly O–H), and too small in 15 of the 22 where it was neutral. On 6 shifts between two forms of a guest, mostly in heavily doped or implanted samples, r²SCAN's mean miss was 2.55 eV (89%), with every sign right. Most of that miss is from two shifts in SiO₂ between forms of opposite charge, which it made about 2.5 times too large.", "known_error": "In our tests in r²SCAN, a cell about twice as large moved 35 shifts at 16 charged defects by a mean 0.02 eV (1.5% of their mean size) and at most 0.08, and 12 shifts at 6 neutral ones by a mean 0.04 eV (6%) and at most 0.15, at a deep defect in silicon. A cutoff of 600 eV with harder PAW files for the light elements moved 20 shifts by a mean 0.01 eV (0.7%). Like atoms' core levels in the perfect cells differ by up to 0.04 eV, and mostly by under 0.01, so a shift of under 0.1 eV means little. Searching 61 defects again, with three times the random moves, found a lower state at 7 of their 183 stable charges (4%).", "notes": ["In our tests on a few gas molecules, the frozen core of this PAW file for Si made Si 2p shifts about 10% larger than all-electron ΔSCF's in PySCF with bonds to F or Cl, and about 20% with bonds to O."], "lines": [{"line": "O 1s", "atom": "O1", "which": "the defect's own O", "neighbours_in_r²SCAN": "3 Si at 1.83 Å", "Bader_charge_in_r²SCAN_e": -1.67, "against": "the line of O_C(+2) in the same crystal", "shift_eV": {"r²SCAN": -1.75, "HSE06": -1.76, "PBEsol": -1.72}, "agreement_between_methods": "The three methods agree on the sign. They span 0.04 eV, or 2% of their mean size.", "parts_in_r²SCAN_eV": {"initial_state": -2.35, "screening": 0.6}, "alignment_and_images_included_in_r²SCAN_eV": -1.44, "reference_sites_in_r²SCAN": [{"neighbours": "4 Si at 2.00 to 2.02 Å", "Bader_charge_e": -1.66}]}, {"line": "Si 2p", "atom": "Si2", "which": "the Si whose bonds the defect changes most, or one of several such, which is on or near a site of its own, 1.8 Å from the nearest part of the defect", "neighbours_in_r²SCAN": "1 O at 1.83 Å and 3 C at 1.85 to 1.87 Å", "Bader_charge_in_r²SCAN_e": 2.8, "against": "the line of Si on the same kind of site in the perfect crystal", "shift_eV": {"r²SCAN": 0.51, "HSE06": 0.54, "PBEsol": 0.42}, "shift_from_the_mean_line_of_all_its_sites_eV": {"r²SCAN": 0.5, "HSE06": 0.52, "PBEsol": 0.4}, "agreement_between_methods": "The three methods agree on the sign. They span 0.12 eV, or 24% of their mean size.", "parts_in_r²SCAN_eV": {"initial_state": 0.42, "screening": 0.09}, "alignment_and_images_included_in_r²SCAN_eV": -0.76, "reference_sites_in_r²SCAN": [{"is_this_atom's": true, "share": 0.5, "neighbours": "4 C at 1.88 to 1.89 Å", "Bader_charge_e": 2.74, "shift_from_the_mean_eV": -0.02}, {"share": 0.5, "neighbours": "4 C at 1.89 to 1.90 Å", "Bader_charge_e": 2.73, "shift_from_the_mean_eV": 0.02}]}, {"line": "C 1s", "atom": "C7", "which": "the C whose bonds the defect changes most, or one of several such, which is on or near a site of its own, 2.1 Å from the nearest part of the defect", "neighbours_in_r²SCAN": "3 Si at 1.77 to 1.78 Å", "Bader_charge_in_r²SCAN_e": -2.64, "against": "the line of C on the same kind of site in the perfect crystal", "shift_eV": {"r²SCAN": -2.67, "HSE06": -2.72, "PBEsol": -2.52}, "shift_from_the_mean_line_of_all_its_sites_eV": {"r²SCAN": -2.7, "HSE06": -2.75, "PBEsol": -2.55}, "agreement_between_methods": "The three methods agree on the sign. They span 0.20 eV, or 8% of their mean size.", "parts_in_r²SCAN_eV": {"initial_state": -2.5, "screening": -0.17}, "alignment_and_images_included_in_r²SCAN_eV": -0.76, "reference_sites_in_r²SCAN": [{"is_this_atom's": true, "share": 0.5, "neighbours": "4 Si at 1.88 to 1.90 Å", "Bader_charge_e": -2.73, "shift_from_the_mean_eV": -0.03}, {"share": 0.5, "neighbours": "4 Si at 1.89 Å", "Bader_charge_e": -2.73, "shift_from_the_mean_eV": 0.03}]}], "structure_in_r²SCAN": {"shape": "One O lies 0.33 Å from a 4-fold site of C, with 3 Si at 1.83 Å. A 4-fold site of Si is empty, 2.21 Å from the O. The empty site of Si is of kind 1 of 2, which has 4 C at 1.88 to 1.89 Å in the perfect crystal. The site of C that holds O is of kind 1 of 2, which has 4 Si at 1.88 to 1.90 Å in the perfect crystal.", "largest_force_eV_per_Å": 0.02, "triplet_above_the_closed_shell_at_this_structure_and_k_point_eV": 1.57, "nearest_and_most_shifted_atoms": {"columns": "atom, x, y and z (Å from the defect's middle), Bader charge (e), and initial-state shift (eV; C 1s, O 1s and Si 2p) from its own site in the perfect crystal, or for one of the defect's own atoms from its reference", "rows": ["O1 -0.001 -1.039 -0.374 -1.67 -2.35", "Si2 -1.556 -1.648 0.368 +2.80 +0.42", "Si3 0.003 -0.740 -2.179 +2.79 +0.36", "Si4 1.561 -1.641 0.370 +2.80 +0.39", "C5 0.002 1.038 2.410 -2.63 -2.34", "C6 -1.687 2.010 -0.316 -2.65 -2.50", "C7 1.694 2.012 -0.315 -2.64 -2.50", "C8 1.537 -3.394 -0.249 -2.74 -0.41", "C9 -1.528 -3.408 -0.248 -2.74 -0.37", "C10 -1.530 -1.630 -2.759 -2.74 -0.31", "C11 1.534 -1.628 -2.760 -2.74 -0.32", "Si12 -1.529 3.653 0.356 +2.75 -1.23", "Si13 -1.495 0.193 2.870 +2.74 -1.13", "Si14 1.498 0.194 2.872 +2.74 -1.14", "Si15 1.538 3.655 0.356 +2.75 -1.25", "Si16 0.002 2.772 2.864 +2.74 -1.19", "Si17 3.039 1.084 0.363 +2.75 -1.20", "Si18 -1.552 1.935 -2.082 +2.73 -1.23", "Si19 1.558 1.936 -2.082 +2.74 -1.25"]}, "references": {"O_C(+2)": "One O lies on a 4-fold site of C, with 4 Si at 2.00 to 2.02 Å. The site of C that holds O is of kind 1 of 2, which has 4 Si at 1.88 to 1.90 Å in the perfect crystal."}, "primitive_cell_Å": ["3.0779 0.0000 0.0000", "-1.5390 2.6655 0.0000", "0.0000 0.0000 10.0772"], "supercell_matrix": [[0, 4, 0], [2, -1, -1], [-5, -2, 0]], "nearest_image_Å": 12.3}, "run_times": ["r²SCAN relaxation in VASP, with core levels and a triplet's single point, 2 runs (159 to 160 atoms): 397 to 726 s each on 16 vCPUs (AMD EPYC, Intel Xeon).", "r²SCAN relaxation of the perfect cell in VASP, with core levels and Bader charges (160 atoms): 369 s on 16 vCPUs (AMD EPYC).", "r²SCAN single point in VASP, and its Bader charges in critic2, 3 runs (159 to 160 atoms): 228 to 310 s each on 16 vCPUs (AMD EPYC).", "r²SCAN single points without a core hole and with each, in VASP, from a semilocal warm-up, 4 runs (159 to 160 atoms): 379 to 752 s each on 16 vCPUs (AMD EPYC).", "HSE06 single point without a core hole, in VASP, from a semilocal warm-up, 3 runs (159 to 160 atoms): 617 to 713 s each on 16 vCPUs (AMD EPYC).", "HSE06 single point with a core hole, in VASP, from a semilocal warm-up, 8 runs (159 to 160 atoms): 397 to 757 s each on 16 vCPUs (AMD EPYC).", "PBEsol single points without a core hole and with each, in VASP, from a semilocal warm-up, 4 runs (159 to 160 atoms): 113 to 249 s each on 16 vCPUs (AMD EPYC).", "PBEsol single point without a core hole, in VASP, from a semilocal warm-up (160 atoms): 72 s on 16 vCPUs (AMD EPYC)."]}